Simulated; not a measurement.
{"subject": "Segregation of Cl to the coincidence interface of Ru(0001) with Al-terminated α-Al2O3(0001)", "series": ["Guests at the coincidence interface of Ru(0001) with Al-terminated α-Al2O3(0001), in which the guest changes", "Cl at the interfaces of Ru (hcp), in which the other material or the faces that meet changes"], "method": "Plane-wave PAW r²SCAN, at a cutoff of 540 eV, with no spin–orbit coupling, zero-point energy or entropy. The periodic cell has 164 sites and one guest for every 0.76 nm² of the interface, 9.4 Å from its images. Its size is fixed, and its second interface, whose atoms are held, is 14.9 Å away across the Ru. The learned potential PET-MAD proposed forms at the interface from 46 starts. r²SCAN relaxed 2 of those forms, mostly the likeliest to be lowest. The perfect crystal, in a cell of 96 sites, was searched likewise. The starts had the guest both on sites and in holes, and an atom that it replaces goes to the perfect crystal. A guest beside a vacancy wasn't tried, and a large one may lie lower there. Nor was it tried on the sites of the Al2O3 or inside that, where it may lie lower. Relaxations ran to 0.015 eV/Å, looser than the program's default, on 6 k-points with a Gaussian smearing of 0.25 eV. Each energy is a single point on 31 k-points, at a smearing of 0.15 eV, with a search for lower electronic states, extrapolated to no smearing. In those the program solves a few k-points and interpolates to the rest, which isn't its default, and the search's trials take a coarser mesh. The other cells' meshes are about as dense. The other methods are such single points on r²SCAN's lowest structures, scaled to their own volume of Ru: PBEsol (510 eV, lengths × 0.9954) and RPBE (510 eV, lengths × 1.0116). Neighbours are an element's atoms up to 1.25 times as far as its nearest. A segregation energy is a form's energy less that of the guest's lowest form in the perfect crystal, so a negative one means that the interface binds it. Whether the guest would dissolve or precipitate isn't tested.", "known_errors": "In our tests on 6 cases at interfaces, twice the area moved the lowest segregation energy by 0.04 eV on average (8% of the mean size, and at most 0.11 eV), and the change in the work of separation by 0.07 eV on average (8% of the mean size, and at most 0.18 eV). Harder searches on other potentials found a form over 0.05 eV lower, in the bulk or at the interface, in none of 20 random cases, and on the faces in 4 of 20. None of those tests had a compound wire or SiO2. ", "lab_check": "Too few measurements could be compared to pass or fail our segregation energies at interfaces. Against the only one, a loosely measured enthalpy at Al's interface with Al₂O₃, r²SCAN bound the guest too weakly, by 57% of the measured size.", "clean_interface": {"method": "r²SCAN", "surface_cells_of_wire_and_partner": [3, 1], "angle_between_their_shortest_lattice_vectors_deg": 30.0, "wire_strain_percent": 0, "partner_principal_strains_percent": [-1.6, -1.6], "wire_thickness_A": 14.9, "partner_thickness_A": 9.7, "wire_atoms_in_a_full_layer": 12, "wire_atoms_added_at_the_interface": 0, "wires_outer_layers": [{"atoms": 12, "spacing_from_the_partners_first_layer_A": 1.98}], "pairs_across_the_interface": {"Ru-Al": {"shortest_A": 2.57, "within_3.2_A": {"pairs_per_nm2": 15.8, "mean_A": 2.57}}, "Ru-O": {"shortest_A": 2.3, "within_2.54_A": {"pairs_per_nm2": 15.8, "mean_A": 2.3}}}, "work_of_separation_J_m2": 1.55, "work_of_parting_one_layer_within_the_wire_J_m2": 6.49, "found_by": "learned potentials' searches over translations and the number of the wire's atoms, with the lowest forms relaxed in r²SCAN. The orientation and termination were chosen, and the interface was kept sharp.", "works_between_the_materials": "They're of this form in a slab with the oxide's far face bare, since a second interface raises them."}, "doubts": ["Some of these results are doubtful; see the notes after them."], "in_the_perfect_crystal": [{"form": "in place of Ru", "r²SCAN": {"site_without_the_guest": {"neighbours": "12 Ru at a mean 2.67 Å", "Voronoi_volume_A3": 13.5}, "guest_off_that_site_A": 0.53, "guest_to_neighbours_A": {"Ru": [2.31, 2.31, 2.31, 2.82, 2.82, 2.82, 2.82, 2.83, 2.83]}, "guest_Voronoi_volume_A3": 14.2, "largest_move_of_the_host_A": 0.08, "guest_Bader_charge_e": -0.48, "guest_Hirshfeld_moment_muB": 0.0}, "PBEsol": {"guest_Hirshfeld_moment_muB": 0.0}, "RPBE": {"guest_Hirshfeld_moment_muB": 0.0}}], "at_the_interface": [{"form": "in place of Ru, 1.0 Å from the plane", "such_places_per_nm2": 15.79, "r²SCAN": {"site_without_the_guest": {"neighbours": "1 O at a mean 2.30 Å, 9 Ru at a mean 2.66 Å and 1 Al at a mean 2.57 Å", "Voronoi_volume_A3": 13.2}, "guest_off_that_site_A": 0.41, "guest_to_neighbours_A": {"Ru": [2.4, 2.4, 2.42, 2.44, 2.74, 2.77, 2.85], "O": [2.63], "Al": [2.8, 3.45]}, "guest_Voronoi_volume_A3": 14.1, "largest_move_of_the_host_A": 0.18, "guest_Bader_charge_e": -0.52, "guest_Hirshfeld_moment_muB": 0.0}, "PBEsol": {"guest_Hirshfeld_moment_muB": 0.0}, "RPBE": {"guest_Hirshfeld_moment_muB": 0.0}}], "cohesion": {"method": "The cell is parted between its two materials by 13 Å of vacuum, with a dipole correction, and relaxed. The change in the work of separation is the guest's energy on the faces less that in its lowest form at the interface (Rice and Wang's measure), so a positive one strengthens it and a negative one embrittles it. This is ideal brittle parting, with no plasticity, and it matters only as far as the guest gathers there. r²SCAN relaxed 4 of the potential's forms on the faces. The two materials stay joined at the cell's second interface.", "lab_check": "This sort missed its lab check, of the sign of a guest's effect on adhesion. With the guest in the lowest form that counted on either face, r²SCAN (in some cases r²SCAN+rVV10) had the right sign in 12 of 13 cases where it lowers a measured adhesion, and in 6 of 11 where it raises one (3 of 11 before we found values on oxides' faces unsound, and stopped counting them). With the guest kept on the wire's face those were 9 of 13 and 9 of 11. Most of the measurements are loose, and a bare face can be far more reactive than a real one.", "with_the_guest_on_the_face_of_the_wire": {"form": "added, 1.9 Å beyond the outermost plane of the face of Ru", "r²SCAN": {"guest_to_neighbours_A": {"Ru": [2.48, 2.49, 2.49]}, "largest_move_of_the_host_A": 0.05, "guest_Bader_charge_e": -0.49, "guest_Hirshfeld_moment_muB": 0.0, "change_in_work_function_eV": -0.03, "segregation_energy_eV": -6.39}, "PBEsol": {"guest_Hirshfeld_moment_muB": 0.0}, "RPBE": {"guest_Hirshfeld_moment_muB": 0.0}, "change_in_work_of_separation_eV_per_guest": {"r²SCAN": -4.6, "PBEsol": -4.34, "RPBE": -4.35}, "at_this_coverage": {"r²SCAN": {"J_m2": -0.97, "percent_of_the_clean_work": -62.6}}, "agreement": "The methods agree on the sign. In r²SCAN, PBEsol and RPBE it lowers the work of separation of the interface. They span 0.26 eV, or 6% of the largest."}, "with_the_guest_on_the_face_of_the_other_material": {"form": "added, 2.6 Å beyond the outermost plane of the face of Al2O3", "r²SCAN": {"guest_to_neighbours_A": {"Al": [2.13]}, "largest_move_of_the_host_A": 0.48, "guest_Bader_charge_e": -0.8, "guest_Hirshfeld_moment_muB": 0.07, "change_in_work_function_eV": 1.41, "segregation_energy_eV": -4.41}, "PBEsol": {"guest_Hirshfeld_moment_muB": 0.06}, "RPBE": {"guest_Hirshfeld_moment_muB": 0.06}, "change_in_work_of_separation_eV_per_guest": {"r²SCAN": -2.62, "PBEsol": -2.33, "RPBE": -2.86}, "at_this_coverage": {"r²SCAN": {"J_m2": -0.55, "percent_of_the_clean_work": -35.6}}, "agreement": "The methods agree on the sign. In r²SCAN, PBEsol and RPBE it lowers the work of this parting, which isn't the easiest. They span 0.53 eV, or 19% of the largest."}}, "structure": {"about": "The lowest form at the interface, relaxed in r²SCAN, in Å, from the guest outwards. The interface is normal to z.", "cell": [[8.113, 4.684, 0.0], [-8.113, 4.684, 0.0], [0.0, 0.0, 24.559]], "atoms": "Cl 0.00 0.00 0.00; Ru 2.38 0.27 0.14; Ru 0.92 -2.22 0.14; Ru 0.95 1.02 -1.97; Ru -0.43 -1.36 -1.97; O -0.36 0.12 2.60; Ru 0.89 2.59 0.13; Ru -1.81 -2.09 0.13; Al -1.71 0.96 2.01; Ru -1.80 1.02 -1.96; Ru -1.80 2.67 0.12; Ru -3.23 0.19 0.12; Ru 2.29 -1.34 -1.92; O 0.82 -2.16 2.42; O 2.32 0.34 2.43; Al 2.31 -1.36 2.16; O 0.82 2.50 2.43; O -1.72 -2.00 2.43; Al 0.94 0.99 3.44; Ru -0.43 3.33 -1.92; Ru -3.12 -1.33 -1.92; Al -0.41 -1.33 3.71; O -1.71 2.65 2.41; O -3.21 0.18 2.41; Ru -0.43 0.23 -4.06; Ru 3.65 1.01 -1.95; Ru 0.93 -3.70 -1.95; Ru 3.70 -2.16 0.11; Ru 3.70 2.53 0.12; Ru 2.28 3.35 -1.93; Al 2.30 3.32 2.15; Ru 2.30 0.21 -4.09; Ru 0.94 -2.12 -4.09; O 0.98 -0.48 4.62; Al -3.10 -1.35 3.41; Ru 0.94 2.57 -4.08; Ru -1.78 -2.13 -4.08; Ru 4.95 0.23 0.11; O -0.30 1.74 4.64; Al -0.40 3.32 3.68; Ru -4.49 1.00 -1.94; O 3.76 -2.23 2.42; O -1.87 -0.63 4.63; O 3.75 2.46 2.42; Al 0.95 -3.69 3.41; Ru -1.77 2.57 -4.08; Ru -3.13 0.22 -4.08; Al 3.66 0.99 3.68; O 2.22 1.74 4.58; O 4.88 0.17 2.42; O -0.32 -2.97 4.58; Ru 4.98 -1.33 -1.94; O -3.09 1.87 4.59; Al -4.44 0.99 3.67; Ru 3.63 -2.12 -4.07; Ru -5.85 0.26 0.11; O 2.22 -2.94 4.57; Al -1.75 0.99 5.54; O 3.73 -0.64 4.57; Ru 3.64 2.57 -4.07; Al 2.31 -1.35 5.55; Al 0.95 0.99 6.04; O -3.09 -2.83 4.57; Al 5.02 -1.37 3.40; O -5.78 0.34 2.42; Ru 0.94 1.00 -6.21; Ru -0.41 -1.34 -6.20; O -4.39 -0.63 4.57; Ru 5.00 0.22 -4.08; Ru -1.77 1.00 -6.21; Ru 6.34 1.00 -1.93; Ru 2.29 -1.34 -6.20; Al 6.36 0.99 2.15; O -0.51 0.25 6.80; Al 2.31 3.34 5.54; Al -3.10 -1.34 6.03; Ru -0.42 3.34 -6.20; Ru -3.12 -1.34 -6.20; Ru -5.83 0.21 -4.08; Al 0.95 -3.69 6.03; O 1.04 -2.06 6.79; O 2.33 0.11 6.80; Ru 3.64 1.00 -6.21; Ru 0.94 -3.68 -6.21; O -1.73 -2.25 6.80; O 1.04 2.63 6.80; Ru 2.29 3.34 -6.21; O -1.74 2.45 6.80; O -3.03 0.29 6.80; Ru -4.47 1.00 -6.21; Ru 7.75 0.18 0.12; O 6.27 -0.61 4.57; O 3.55 -2.09 6.79; Al 5.01 -1.35 6.02; Al -0.40 -1.35 7.86; Ru 4.99 -1.34 -6.21; O 3.56 2.59 6.79; O 7.81 0.11 2.43; Ru -0.41 0.22 -8.33; Al -1.76 0.99 8.12; O 5.09 0.28 6.78; Al 6.36 0.99 5.54; O -7.15 -0.47 4.58; Al 2.30 -1.35 8.12; Al -0.40 3.34 7.86; Ru 2.29 0.22 -8.35; Ru 0.94 -2.12 -8.35; Ru 7.69 0.22 -4.07; Al 3.65 0.99 7.86; Ru 0.94 2.56 -8.35; Ru -1.76 -2.12 -8.35; Ru -1.76 2.56 -8.35; Ru -3.11 0.22 -8.35; O -5.79 0.11 6.79; Ru 6.35 1.00 -6.21; O 0.91 -0.62 8.96; Al 2.30 3.34 8.12; Al -4.46 0.99 7.86; O -1.69 -0.57 8.96; O -0.43 1.84 8.96; Ru 3.64 -2.12 -8.35; O -0.43 -2.85 8.96; O 2.37 1.77 8.96; Ru 3.65 2.56 -8.35; O -3.15 1.72 8.96; Al 0.95 1.00 9.57; O 3.62 -0.50 8.96; O 2.37 -2.91 8.96; Ru 5.00 0.22 -8.34; O 0.91 4.06 8.96; O -4.49 -0.50 8.96; Al -3.11 -1.35 9.57; Ru -5.82 0.22 -8.34; O 7.60 0.25 6.79; Al 0.95 -3.69 9.57; Al 6.36 0.99 8.12; O 4.96 1.72 8.96; Ru -0.41 -1.34 -10.47; Ru 0.94 1.00 -10.50; Ru -1.76 1.00 -10.47; Ru 2.30 -1.35 -10.47; Al 5.00 -1.35 9.57; Ru -0.41 3.34 -10.46; Ru -3.11 -1.35 -10.50; O 6.42 -0.57 8.96; Ru 3.65 1.00 -10.46; Ru 0.94 -3.69 -10.50; Ru 2.30 3.34 -10.47; Ru 7.70 0.21 -8.35; Ru -4.47 1.00 -10.46; Ru 5.00 -1.34 -10.50; Ru -0.41 0.21 12.03; Ru 2.31 0.21 12.03; Ru 0.95 -2.12 12.03; Ru 6.35 1.00 -10.47; Ru 0.95 2.56 12.03; Ru -1.75 -2.13 12.03; Ru -1.75 2.55 12.03; Ru -3.11 0.22 12.03; Ru 3.65 -2.13 12.03; Ru 3.65 2.55 12.03; Ru 5.00 0.22 12.03; Ru -5.81 0.21 12.03; Ru 7.70 0.21 12.03"}, "notes_on_the_results": {"doubts": ["Some forms at the interface were set aside, since their host stayed below the clean cell's energy without the guest. So that cell isn't its own lowest form."]}, "run_times": ["relaxations with the learned potential PET-MAD, which propose the guest's sites, 3 runs (96 to 164 atoms): 72 to 282 s each on 16 vCPUs (AMD EPYC, Intel Xeon).", "r²SCAN relaxation, 9 runs (96 to 165 atoms): 108 to 1,698 s each on 8 vCPUs (AMD EPYC, AMD EPYC 9755, Intel Xeon).", "r²SCAN single point, with a search for lower electronic states, in the DFT code, 4 runs (96 to 164 atoms): 428 to 1,822 s each on 16 vCPUs (AMD EPYC, Intel Xeon).", "PBEsol stresses of the perfect crystal, for its lattice, in the DFT code (2 atoms): 13 s on 16 vCPUs (AMD EPYC).", "PBEsol single point, with a search for lower electronic states, in the DFT code, 2 runs (96 atoms): 361 to 427 s each on 8 vCPUs (AMD EPYC).", "RPBE stresses of the perfect crystal, for its lattice, in the DFT code (2 atoms): 13 s on 16 vCPUs (AMD EPYC).", "RPBE single point, with a search for lower electronic states, in the DFT code, 2 runs (96 atoms): 391 to 1,416 s each on 8 vCPUs (AMD EPYC, Intel Xeon).", "PBEsol single point, with a search for lower electronic states, in the DFT code, 4 runs (164 to 165 atoms): 28 to 63 s each on one H100.", "PBEsol single point, with a search for lower electronic states, in the DFT code, 2 runs (164 atoms): 27 to 37 s each on one H200.", "RPBE single point, with a search for lower electronic states, in the DFT code, 4 runs (164 to 165 atoms): 31 to 57 s each on one H100.", "RPBE single point, with a search for lower electronic states, in the DFT code, 2 runs (164 atoms): 28 to 42 s each on one H200.", "r²SCAN relaxation (164 atoms): 19 s on one H200.", "r²SCAN relaxation, 6 runs (164 to 165 atoms): 18 to 24 s each on one H100.", "r²SCAN single point, with a search for lower electronic states, in the DFT code (164 atoms): 70 s on one H200.", "r²SCAN single point, with a search for lower electronic states, in the DFT code, 4 runs (164 to 165 atoms): 80 to 116 s each on one H100."]}